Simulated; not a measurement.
{"formula": "Ti4Cu2O", "space_group": "Fd-3m", "property": "magnetic moments under pressure", "method": {"name": "r²SCAN, from cells of slightly less and more volume with the shape and atoms relaxed, at 0 K", "program": "dft", "known_error": "In our tests of r²SCAN on three strongly magnetic metals, the net moment's fall with pressure was within 12% of the measured one in two of them, but three times too small in YFe₂, and in 29 crystals whose d ln m/d ln V was 1 or more, another meta-GGA found no magnetic order in half, and typically differed by a factor of two in the rest."}, "notes": ["The remaining notes are on the crystal's structure and ground state.", "r²SCAN can give a metal moments that are too large, or that the real one lacks, and can choose the wrong order."], "caution": "Some of these results are doubtful; see the notes after them.", "values": {"log_moment_slope_with_log_volume": null, "hydrostatic_bulk_modulus_GPa": 161}, "structure": {"origin_choice": 2, "cell": {"a": 11.391}, "sites": [["Ti", "16c", 0, 0, 0], ["Ti", "48f", 0.4417, 0.125, 0.125], ["Cu", "32e", 0.2089, 0.2089, 0.2089], ["O", "16d", 0.5, 0.5, 0.5]], "relaxed_in": "r²SCAN", "starting_structure": "a measured one from the Crystallography Open Database"}, "ground_state": {"method": "r²SCAN", "program": "dft", "energy_above_hull_meV_per_atom": 0, "magnetic_order": "ferromagnetic", "kind_of_order_is_decided_in_this_method": false}, "notes_on_the_results": {"notes": ["With 2% less and more volume (steps of 0.02 in ln V), and the shape and atoms relaxed, in the same magnetic order, the pressure changes by +3.30 and −3.14 GPa, which is a bulk modulus of 161 GPa.", "The integral of the spin density's size, which is 0.36 μB per atom, changes by −13.58% when squeezed and by +4.97% when stretched. Those make no single slope, as where the spin state changes. The squeezed side alone gives a d ln m/d ln V of 6.79 and the stretched side 2.49, and neither counts as a result.", "The remaining notes are on the crystal's structure and ground state.", "The magnetic order is undecided, since the lowest states are too close to rank with confidence."]}, "run_times": {"this_property": ["r²SCAN relaxation in a fixed cell, 3 runs (28 atoms, 6×6×6 k-mesh, spin-polarised): from 49 s (3 steps) to 79 s (4 steps) on 16 vCPUs (AMD EPYC), summing to 3.1 min."]}}